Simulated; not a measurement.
{"formula": "SnO2", "space_group": "P4_2/mnm", "property": "the electronic and static permittivities, Born charges and optical vibrations at Γ", "method": {"name": "the dielectric response, starting from the crystal as relaxed in r²SCAN+D4", "program": "our DFT code", "run_in": "r²SCAN+D4", "as_run": ["Our DFT code calculated the response to a field by perturbation theory in r²SCAN, and the vibrations at Γ from displacements in r²SCAN+D4, for the relaxed crystal."], "by_quantity": ["birefringence: r²SCAN, of the electrons alone, at long wavelengths; in size", "electronic permittivity: r²SCAN", "refractive index: r²SCAN, of the electrons alone, at long wavelengths"], "in_general": "Perturbation theory gives the electronic permittivity and, except in most magnets, the Born charges. Where it can't take the ground state's functional, another stands in. Harmonic vibrations give the ions' part. Against measurements, r²SCAN's electronic permittivity was typically 5% off (HSE06's 2%), at worst 31% high or 66% low, and the top frequency 3%. Across 120 crystals, r²SCAN's static permittivity was typically 4% off below 20, and 21% above. Our DFT code gives the electrons' response and force constants. A repeat uses VASP. Our own scripts take slopes where runs give only forces or Berry phases, impose symmetry and sum rules, find the modes, and apply Gonze and Lee's formulas."}, "notes": ["Our DFT code calculated the response to a field by perturbation theory in r²SCAN, and the vibrations at Γ from displacements in r²SCAN+D4, for the relaxed crystal."], "structure": {"cell": {"a": 4.748, "c": 3.197}, "sites": [["Sn", "2a", 0, 0, 0], ["O", "4f", 0.3058, 0.3058, 0]], "relaxed_in": "r²SCAN+D4", "starting_structure": "a measured one from the Crystallography Open Database"}, "values": {"electronic_permittivity": "4.09 (in r²SCAN)", "static_permittivity": 11.1, "refractive_index": "2.023 (in r²SCAN)", "birefringence": "0.086 (in r²SCAN)", "lowest_optical_vibration_at_Γ_in_cm⁻¹": 115, "highest_vibration_at_Γ_without_the_longitudinal_shift_in_cm⁻¹": 771, "highest_vibration_at_Γ_with_the_longitudinal_shift_in_cm⁻¹": 771}, "notes_on_the_results": {"notes": ["Electronic permittivity ε∞, with the ions held: 3.97 in the plane of a and b and 4.32 along c, with a mean of 4.09. Well below the gap and above the vibrations, the mean gives a refractive index of 2.023, and the birefringence is 0.086, with the higher index for a field along c.", "Born charges in e, as means over directions: Sn +4.27 (principal values +3.71, +4.53 and +4.57), O −2.13 (principal values −2.78, −2.26 and −1.36).", "Static permittivity, with the ions free and the cell held: 11.9 in the plane of a and b and 9.49 along c, with a mean of 11.1. Of the 6.97 that the ions add to the mean, 3.31 comes from the vibration at 241 cm⁻¹ (kinetic energy 74% O and 26% Sn), 1.72 from that at 464 cm⁻¹ (79% O and 21% Sn) and 1.14 from that at 605 cm⁻¹ (93% O). The polar vibrations' mean frequency, weighted by what each adds and taken over inverse squares, is 299 cm⁻¹.", "Optical vibrations at Γ, without the longitudinal shift, in cm⁻¹: 115, 152, 241* (×2), 287* (×2), 374, 464*, 470 (×2), 568, 605* (×2), 631, 771. Those marked * are infrared-active. The lowest one's kinetic energy is 100% O, and the highest one's 100% O. With the field that a long polar wave brings, the polar vibrations reach 750 cm⁻¹ at most, so the highest frequency is still the 771 of one that isn't polar."]}, "run_times": {"this_calculation": ["Our DFT code, r²SCAN+D4 finite-difference Γ-point phonons with their ground state (6 atoms, 192 k-points): 24 s on 4 vCPUs (Intel Xeon).", "Our DFT code, r²SCAN DFPT permittivity and Born charges with their ground state (6 atoms, 192 k-points, 768-point k-mesh for the field's response in a reduced basis): 2.7 min on 4 vCPUs (Intel Xeon).", "Together these used 12 vCPU-minutes."]}}